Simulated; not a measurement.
{"formula": "BiIn2TeO8", "space_group": "Cmmm", "property": "optical response and colour of a metal", "method": {"name": "r²SCAN", "program": "dft", "known_error": "In our tests on 21 metals, its reflectance near 633 nm missed the measured one by 4 percentage points in the median, but by 19 to 28 in copper, TiN and AuAl₂, and in an earlier test by 38 in VN."}, "notes": ["The spectrum is that of independent particles, without local fields or spin–orbit coupling. The free electrons' damping isn't calculated, but taken as 0.1 eV. The transitions between bands are smeared by 0.1 eV, and their lifetimes, which would smooth peaks and dips, are left out.", "A reflectance is a flat surface's at normal incidence, and the colour is that of its mirror reflection in daylight. They and ε are means over polarisations. The film is free-standing and has that mean ε, and the sunlight is AM1.5G. The sphere is far smaller than the wavelength, and a value for a range is a mean over photon energy. The dip is the lowest clear local minimum from 390 to 750 nm, and its place is only rough.", "The lowest plasmon is taken as the first energy at which ε₁ rises through zero with an ε₂ under 2, or under 5 if that zero is sharp. The strongest peak of energy loss can lie far higher.", "The remaining notes are on the crystal's structure and ground state.", "By the formula's charges, its Bi or Te has a partly filled s shell, so in the real crystal those ions may split into two valences and open a gap. In our tests BaBiO₃, SrBiO₃ and BiO₂ were metals with one Bi site, but had gaps in lower forms with two."], "values": {"unscreened_plasma_energy_of_free_electrons_eV": 2.57, "least_unscreened_plasma_energy_over_polarisations_eV": 0.57, "polarisation_of_plasmon_and_onset": "along a", "lowest_plasmon_eV": 1.75, "interband_onset_eV": 2.03, "width_of_clear_window_above_plasmon_eV": 0.28, "reflectance_percent": {"450 nm": 17, "550 nm": 15, "633 nm": 13, "650 nm": 13}, "permittivity_at_633_nm": {"ε1": 4.3, "ε2": 0.8}, "dip_in_reflectance": {"wavelength_nm": 660, "reflectance_percent": 13}, "interband_ε2": {"0.5 eV": 0.0, "0.75 eV": 0.0, "1 eV": 0.0, "1.25 eV": 0.0, "1.5 eV": 0.05, "2 eV": 0.82, "3 eV": 2.3, "5 eV": 2.1}, "colour_CIELAB": {"L*": 45, "a*": -1, "b*": -4, "C*": 4}, "sunlight_absorbed_by_an_opaque_piece_percent": 74, "daylight_through_a_10_nm_film_percent": 80, "width_of_hyperbolic_range_eV": 1.36, "absorption_of_a_small_sphere_in_water_um2_per_um3": {"400 to 700 nm": 9.3, "700 to 1350 nm": 13}, "mean_interband_ε2_from_800_to_2500_nm": 0.01}, "structure": {"cell": {"a": 6.752, "b": 6.946, "c": 6.703}, "sites": [["Bi", "2a", 0, 0, 0], ["In", "4l", 0, 0.5, 0.2591], ["Te", "2d", 0, 0, 0.5], ["O", "4g", 0.315, 0, 0], ["O", "4h", 0.2867, 0, 0.5], ["O", "8n", 0, 0.1863, 0.2836]], "relaxed_in": "r²SCAN", "starting_structure": "a calculated one from the Alexandria database"}, "ground_state": {"method": "r²SCAN", "program": "dft", "energy_above_hull_meV_per_atom": 73, "magnetic_order": "none"}, "notes_on_the_results": {"notes": ["The free electrons' plasma energy is 2.57 eV (4.1 along a, 0.6 along b and 1.6 along c). The plasmon is given for light polarised along a, where the crystal conducts best. With the transitions between bands, the lowest plasmon lies at 1.75 eV, where that polarisation's ε₁ rises through zero and ε₂, with the free electrons' part, is 0.69. By axis, the lowest plasmons are: 1.75 eV along a, 0.26 eV along b and 0.66 eV along c.", "Up to 8 eV, the mean ε₂ of the transitions between bands has local peaks of 2.7 at 2.8 eV and 3.4 at 6.2 eV. For light polarised along a, the ε₂ of the transitions between bands first reaches 1 at 2.03 eV. It stays under 1 from the plasmon up to 2.03 eV, which is a clear window of 0.28 eV.", "At 633 nm, by axis, ε is 1.2 + 1.0i along a, 5.1 + 0.73i along b and 6.6 + 0.61i along c. Depending on the polarisation, it reflects 5% along a, 15% along b and 20% along c, a contrast of 15 points.", "Between 0.5 and 5 eV, a small sphere of it in water absorbs with its most prominent peak at 1.41 eV, where its cross-section for each volume is 81 μm² per μm³ and ε is −3.5 + 0.61i for the polarisation that absorbs most. The sphere's plasmon needs ε₁ near −3.5 and a small ε₂.", "From 0.31 eV to 1.67 eV the crystal is hyperbolic: ε₁ is negative for one polarisation and positive for another, and in both larger in size than ε₂. The loss matters least at 1.07 eV, where ε is −9.9 + 1.4i along a, 4.3 + 0.03i along b and 3.5 + 0.20i along c. Its lower end is set by the positive ε₁, and just beyond it ε is 1.1 + 1.1i along b. Its upper end is set by the negative ε₁, and just beyond it ε is −0.54 + 0.59i along a.", "The remaining notes are on the crystal's structure and ground state.", "The ground state's Fermi level lies about 0.8 eV below a gap of about 1.2 eV, with 1 hole between them for every 12 atoms."]}, "run_times": {"this_property": ["r²SCAN single point with independent-particle optics (12 atoms, 392 k-points, 196-point k-mesh for the optics, 103 bands, k·p interpolation between the k-points): 71 s on 4 vCPUs (AMD EPYC)."]}}